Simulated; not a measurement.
{"formula": "Cs2LiHgBr5", "space_group": "Cmc2_1", "property": "orbital make-up of the electronic states", "method": {"name": "r²SCAN+rVV10, with Löwdin's projections of the states", "program": "our DFT code", "known_error": "In our tests on 61 crystals, our DFT code and VASP agreed within 0.05 eV on a centre and 1 point on a share nine times in ten, but another choice of orbitals often changes a share by 10 to 60% of itself, and typically moves a centre by 0.1 eV, or by 0.3 for an early metal's d and 0.7 for a metal's p."}, "notes": ["Our DFT code projects the states on free atoms' orbitals, made orthogonal by Löwdin's method, and our own script averages over energy, so counts and shares are approximate.", "A shell's centre is the mean energy of the middle 80% of its filled states, over all its element's atoms, and its marks are the means around their 10% and 90% points. Its count includes its share of the bonds, so a formally empty shell has one too.", "Energies are from the valence-band top, and states are counted down to −17 eV. A shell may have gaps between its marks, so its centre is a mean and needn't be a level. Weight in a distant band can pull a mark far out, and the centre too.", "The shares of the highest filled and the lowest empty state are means over any states that are degenerate with them. Those within 0.3 eV can differ, since a flatter band nearby can outweigh that state.", "The empty d shell of Cs isn't projected on, so the other atoms' shares take in part of that weight.", "These states are calculated without spin–orbit coupling, which would split Br 4p, Cs 5p and Hg 5d.", "The remaining notes are on the crystal's structure and ground state.", "The gap of a halide in r²SCAN+rVV10 is typically 25 to 35% too narrow, by our tests."], "caution": "Some of these results are doubtful; see the notes after them.", "structure": {"cell": {"a": 4.538, "b": 20.16, "c": 13.984}, "sites": [["Cs", "4a", 0, 0.1129, 0], ["Cs", "4a", 0, 0.1305, 0.3911], ["Li", "4a", 0, 0.4239, 0.2543], ["Hg", "4a", 0, 0.21, 0.6763], ["Br", "4a", 0, 0.0764, 0.6633], ["Br", "4a", 0, 0.2865, 0.0457], ["Br", "4a", 0, 0.3066, 0.3221], ["Br", "4a", 0, 0.3392, 0.6946], ["Br", "4a", 0, 0.4983, 0.3916]], "relaxed_in": "r²SCAN+rVV10", "starting_structure": "a calculated one from the Alexandria database"}, "values": {"filled_shells": {"Cs 5p": {"electrons_per_atom": 6.0, "centre_eV": -6.41, "lower_mark_eV": -6.6, "upper_mark_eV": -6.1}, "Hg 5d": {"electrons_per_atom": 10.0, "centre_eV": -5.31, "lower_mark_eV": -5.7, "upper_mark_eV": -4.4}, "Br 4p": {"electrons_per_atom": 5.7, "centre_eV": -0.99, "lower_mark_eV": -2.6, "upper_mark_eV": -0.2}}, "shares_within_0.3_eV_of_the_valence_band_top_percent": {"Br 4p": 93, "Hg 5d": 5, "the rest": 2}, "shares_within_0.3_eV_of_the_conduction_band_bottom_percent": {"Br 4p": 35, "Hg 5d": 1, "the rest": 64}, "shares_of_the_highest_filled_state_percent": {"Br 4p": 90, "Hg 5d": 8, "the rest": 2}, "shares_of_the_lowest_empty_state_percent": {"Br 4p": 31, "Hg 5d": 1, "the rest": 68}}, "ground_state": {"method": "r²SCAN+rVV10", "program": "our DFT code", "energy_above_hull_meV_per_atom": 29, "magnetic_order": "none"}, "notes_on_the_results": {"notes": ["The highest energy at which Cs 5p holds most of the states is −6.12 eV, and the next band begins 0.40 eV above that.", "The rest of the states lies in shells that aren't named, such as most elements' outer s, or in no orbital, as between the atoms. At the conduction-band bottom it is so large that the named shells are a poor description. Most metals' empty p shells aren't projected on, so their neighbours' counts and shares take in part of that weight."]}, "run_times": {"this_property": ["Our DFT code, r²SCAN+rVV10 single point with density of states (18 atoms, 108 k-points, 676-point k-mesh for the density of states): 97 s on 16 vCPUs (AMD EPYC)."]}}